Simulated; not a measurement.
{"formula": "C12H12CdCl2N2", "space_group": "C2/c", "property": "orbital make-up of the electronic states", "method": {"name": "r²SCAN+rVV10, with Löwdin's projections of the states", "program": "our DFT code", "known_error": "In our tests on 61 crystals, our DFT code and VASP agreed within 0.05 eV on a centre and 1 point on a share nine times in ten, but another choice of orbitals often changes a share by 10 to 60% of itself, and typically moves a centre by 0.1 eV, or by 0.3 for an early metal's d and 0.7 for a metal's p."}, "notes": ["Our DFT code projects the states on free atoms' orbitals, made orthogonal by Löwdin's method, and our own script averages over energy, so counts and shares are approximate.", "A shell's centre is the mean energy of the middle 80% of its filled states, over all its element's atoms, and its marks are the means around their 10% and 90% points. Its count includes its share of the bonds, so a formally empty shell has one too.", "What a shell has below the lowest energy that is counted, as in the 2s bands of N, O and F, is left out, so its count can be short.", "In our tests against measurement (in arXiv:1505.05245 and arXiv:2007.11150), r²SCAN put the d states of Zn and Cd 1.6 to 3.2 eV too high.", "Energies are from the valence-band top, and states are counted down to −12 eV, or −17 for Cd 4d. A shell may have gaps between its marks, so its centre is a mean and needn't be a level. Weight in a distant band can pull a mark far out, and the centre too.", "The shares of the highest filled and the lowest empty state are means over any states that are degenerate with them. Those within 0.3 eV can differ, since a flatter band nearby can outweigh that state.", "The rest of the states lies in shells that aren't named, such as most elements' outer s, or in no orbital, as between the atoms. Most metals' empty p shells aren't projected on, so their neighbours' counts and shares take in part of that weight.", "The remaining notes are on the crystal's structure and ground state.", "The gap in r²SCAN+rVV10 is typically 20 to 30% too narrow, by our tests."], "structure": {"cell": {"a": 19.639, "b": 9.217, "c": 7.097, "beta": 105.62}, "sites": [["N", "8f", 0.0645, 0.2041, 0.3815], ["H", "8f", 0.0504, 0.1583, 0.8327], ["H", "8f", 0.1492, 0.3187, 0.5457], ["H", "8f", 0.1699, 0.1458, 0.0454], ["H", "8f", 0.2358, 0.2855, 0.3044], ["H", "8f", 0.2493, 0.0679, 0.8385], ["H", "8f", 0.2167, 0.4647, 0.3612], ["Cd", "4e", 0, 0.4136, 0.25], ["C", "8f", 0.0359, 0.0751, 0.3179], ["C", "8f", 0.0731, 0.053, 0.8786], ["C", "8f", 0.13, 0.2104, 0.4988], ["C", "8f", 0.1411, 0.0456, -0.0004], ["C", "8f", 0.172, 0.0886, 0.5606], ["C", "8f", 0.2457, 0.1026, 0.6889], ["Cl", "8f", 0.0826, 0.4174, 0.9959]], "relaxed_in": "r²SCAN+rVV10", "starting_structure": "a measured one from the Crystallography Open Database"}, "values": {"filled_shells": {"N 2p": {"electrons_per_atom": 3.5, "centre_eV": -3.88, "lower_mark_eV": -8.7, "upper_mark_eV": -0.7}, "H 1s": {"electrons_per_atom": 0.7, "centre_eV": -5.15, "lower_mark_eV": -9.4, "upper_mark_eV": -2.7}, "Cd 4d": {"electrons_per_atom": 10.0, "centre_eV": -6.27, "lower_mark_eV": -6.6, "upper_mark_eV": -5.3}, "C 2p": {"electrons_per_atom": 2.8, "centre_eV": -4.7, "lower_mark_eV": -9.2, "upper_mark_eV": -1.2}, "Cl 3p": {"electrons_per_atom": 5.7, "centre_eV": -1.14, "lower_mark_eV": -2.8, "upper_mark_eV": -0.4}}, "shares_within_0.3_eV_of_the_valence_band_top_percent": {"C 2p": 56, "Cl 3p": 26, "N 2p": 9, "H 1s": 4, "Cd 4d": 3, "the rest": 2}, "shares_within_0.3_eV_of_the_conduction_band_bottom_percent": {"C 2p": 66, "N 2p": 26, "H 1s": 3, "the rest": 4}, "shares_of_the_highest_filled_state_percent": {"C 2p": 88, "H 1s": 5, "N 2p": 3, "Cl 3p": 3, "the rest": 1}, "shares_of_the_lowest_empty_state_percent": {"C 2p": 67, "N 2p": 27, "H 1s": 3, "the rest": 3}}, "ground_state": {"method": "r²SCAN+rVV10", "program": "our DFT code", "energy_above_hull_meV_per_atom": 153, "magnetic_order": "none"}, "notes_on_the_results": {"notes": ["The remaining notes are on the crystal's structure and ground state.", "Its volume ends 5% smaller than in the measured structure from which it began. The calculation leaves out thermal and zero-point expansion."]}, "run_times": {"this_property": ["Our DFT code, r²SCAN+rVV10 single point with density of states (58 atoms, 36 k-points, 392-point k-mesh for the density of states): 2.1 min on 16 vCPUs (AMD EPYC)."]}}